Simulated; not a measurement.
{"formula": "BaPdAgSn2", "space_group": "I-4m2", "property": "Bader charges", "method": {"name": "r²SCAN, with Bader's analysis of the density", "program": "our DFT code", "known_error": "In our tests on over 100 crystals, our DFT code's and VASP's mean charges of an element differed by 0.01 e in the median, and by about 0.3 e at most, in perchlorates, where our DFT code's match a calculation with all the electrons."}, "notes": ["A Bader charge is not an oxidation state: in a salt it's usually smaller, and in an alloy it also counts how the atoms share the space.", "Our own script averages the atoms' charges, and gives any maximum of the density on a bond between two like atoms of a non-metal or metalloid to those atoms.", "Electrons between the atoms, as in an electride, count as an atom's unless the density has a maximum there.", "The values leave out spin–orbit coupling."], "values": {"mean_charges_e": {"Ba": 1.3, "Pd": -0.71, "Ag": -0.42, "Sn": -0.09}, "mean_basin_volumes_Å3": {"Ba": 27.5, "Pd": 24.5, "Ag": 23.2, "Sn": 27.4}}, "structure": {"cell": {"a": 4.857, "c": 11.018}, "sites": [["Ba", "2a", 0, 0, 0], ["Pd", "2c", 0, 0.5, 0.25], ["Ag", "2d", 0, 0.5, 0.75], ["Sn", "4e", 0, 0, 0.3658]], "relaxed_in": "r²SCAN", "starting_structure": "a calculated one from the Alexandria database"}, "ground_state": {"method": "r²SCAN", "program": "our DFT code", "energy_above_hull_meV_per_atom": 39, "magnetic_order": "none"}, "run_times": {"this_property": ["Our DFT code, r²SCAN single point with Bader charges (5 atoms, 800 k-points): 36 s on 4 vCPUs (Intel Xeon)."]}}